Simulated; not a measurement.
{"formula": "EuPSe3", "space_group": "P2_1/c", "property": "Mössbauer parameters", "of": {"nucleus": "151Eu"}, "method": {"name": "r²SCAN+rVV10", "program": "dft", "known_error": "In our tests its isomer shifts missed 26 measured ones by 1.3 mm/s on average, of a range of 14."}, "notes": ["The parameters are for atoms at rest. Velocities are for the γ ray of 21.54 keV. The coupling is eQVzz, for the ground level's tabulated quadrupole moment Q of +903 mb (Stone, IAEA, INDC(NDS)-0833, 2021).", "The isomer shift is against EuF₃, from the density at the nucleus by a straight line that is fitted to the measured shifts of 26 sites. It spreads the shifts of Eu(II) about half as widely again as they are measured. For Eu(III) it has held only in oxides and a fluoride. Beside Cl and Br, r²SCAN left that ion partly divalent, and its shift 4 mm/s too low. We haven't compared this nucleus's calculated couplings with measured ones.", "Spin–orbit coupling is left out, which can move the gradients at and beside Eu. In our tests it moved some heavy elements' by next to nothing, and Bi's in Bi₂Se₃ by over half.", "The gradients are those of the magnetic state, whose order, uneven filling of the orbitals or slight distortion can give a site a gradient or an asymmetry that the structure's symmetry forbids.", "The remaining notes are on the crystal's structure and ground state.", "r²SCAN can make the volume of a compound of divalent Eu 5% too small.", "r²SCAN puts europium's filled 4f states too high, so the real gap may be much wider than r²SCAN's.", "r²SCAN+rVV10 can choose the wrong magnetic order, or give one to a crystal that really has none."], "caution": "The crystal's structure or ground state is in some doubt; see the notes after the results.", "structure": {"cell": {"a": 6.888, "b": 7.744, "c": 11.709, "beta": 124.41}, "sites": [["Eu", "4e", 0.2101, 0.1127, 0.2509], ["P", "4e", 0.1273, 0.6057, 0.0642], ["Se", "4e", 0.1036, 0.1928, 0.9438], ["Se", "4e", 0.2824, 0.6973, 0.9546], ["Se", "4e", 0.378, 0.0075, 0.7679]], "relaxed_in": "r²SCAN+rVV10", "starting_structure": "a measured one from the Crystallography Open Database"}, "values": {"sites": {"Eu": {"isomer_shift_mm_per_s": -12.8, "quadrupole_coupling_mm_per_s": -5.12, "Vzz_1e21_V_per_m2": -4.07, "asymmetry": 0.7, "Vzz_axis": "at 51° to its shortest bond (to Se)"}}}, "ground_state": {"method": "r²SCAN+rVV10", "program": "dft", "energy_above_hull_meV_per_atom": 0, "magnetic_order": "ferromagnetic", "kind_of_order_is_decided_in_this_method": false}, "notes_on_the_results": {"notes": ["No hyperfine field is given, since in our tests at Eu and Gd its contact part was 3 to 8 times the whole measured field.", "The remaining notes are on the crystal's structure and ground state.", "The magnetic order is undecided, since the lowest states are too close to rank with confidence."]}, "run_times": {"this_property": ["r²SCAN+rVV10 single point with electric field gradients (20 atoms, 72 k-points, spin-polarised): 81 s on 16 vCPUs (AMD EPYC)."]}}